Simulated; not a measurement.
{"formula": "Y2Sn5", "space_group": "Pmmn", "property": "plasma frequency and Fermi velocity", "method": {"name": "r²SCAN", "program": "The DFT code and BoltzTraP2 26.3.1", "known_error": "In our tests on 28 metals, its plasma frequencies missed the measured ones by 13% in the median and were mostly too high, most of all in the magnets Fe and FeSn, at 1.7 and 2.6 times the measured."}, "notes": ["BoltzTraP2 interpolated the bands from 1848 irreducible k-points. The sums over the Fermi surface are at 300 K, without spin–orbit coupling. The plasma frequency is Drude's, unscreened. All electrons are taken to have one mean free path λ, which isn't calculated. Correlations that make electrons heavier are left out."], "caution": "The crystal's structure or ground state is in some doubt; see the notes after the results.", "values": {"plasma_frequency_eV": 4.52, "rms_fermi_velocity_1e5_m_per_s": 7.35, "resistivity_times_mean_free_path_1e-16_ohm_m2": 19.2, "lowest_plasma_frequency_eV": 2.38, "highest_plasma_frequency_eV": 5.63, "resistivity_times_mean_free_path_along_best_axis_1e-16_ohm_m2": 12.7, "resistivity_times_mean_free_path_along_worst_axis_1e-16_ohm_m2": 53.9}, "structure": {"origin_choice": 2, "cell": {"a": 4.335, "b": 4.423, "c": 19.383}, "sites": [["Y", "2a", 0.25, 0.25, 0.1276], ["Y", "2b", 0.25, 0.75, 0.6977], ["Sn", "2a", 0.25, 0.25, 0.4261], ["Sn", "2a", 0.25, 0.25, 0.5753], ["Sn", "2a", 0.25, 0.25, 0.8408], ["Sn", "2b", 0.25, 0.75, 0.0019], ["Sn", "2b", 0.25, 0.75, 0.2629]], "relaxed_in": "r²SCAN", "starting_structure": "a calculated one from the Materials Cloud three-dimensional crystals database, as copied in the data set Massive Atomic Diversity"}, "ground_state": {"method": "r²SCAN", "program": "dft", "energy_above_hull_meV_per_atom": 0, "magnetic_order": "none"}, "notes_on_the_results": {"notes": ["The plasma frequency is 5.63 eV along a, 4.90 along b and 2.38 along c, with a root mean square of 4.52.", "The resistivity times λ is 12.7 × 10⁻¹⁶ Ω m² along a, 16.9 along b and 53.9 along c, with a harmonic mean of 19.2.", "The remaining notes are on the crystal's structure and ground state.", "Learned potentials relaxed some other structures of this formula and put them higher, and DFT didn't calculate them, so one may still be lower."]}, "run_times": {"this_property": ["r²SCAN single point with band energies, 9 runs (14 atoms, 128 k-points): from 15 s (bands at 55 k-points) to 3.0 min (bands at 1,848 k-points) on 16 vCPUs, summing to 8.1 min.", "BoltzTraP2, band interpolation and Boltzmann transport, 5 runs (14 atoms, 8 bands): from 4 s (55 irreducible k-points) to 18 s (1,848 irreducible k-points) on 4 vCPUs (AMD EPYC), summing to 37 s.", "Together these used 2.2 vCPU-hours."]}}